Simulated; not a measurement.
{"formula": "Ba2GeO4", "space_group": "P2_1/c", "property": "relaxed structure and formation energy", "method": {"name": "r²SCAN", "program": "dft", "known_error": "On oxides and halides in our tests, it missed measured formation enthalpies by 0.07 eV per atom and volumes by 1% on average. Its competing phases and elements may have used any of our builds. Put on one zero, their energies agreed within 0.13 meV per atom in nine of ten, but about one magnetic run in fifty ended in another state."}, "notes": ["A learned potential took the relaxation's first steps, and DFT finished it. No distortion of lower symmetry was looked for, except any that an order of spins or orbitals brings, so the crystal may be unstable against one.", "The hull is built from a list of measured and predicted phases of these elements, in the same method. Most of those were relaxed by a learned potential and then loosely by DFT, which in a few left the potential's cell as it was.", "A label such as Ba1 counts that element's sites, in the structure's order.", "The formation energy is relative to bcc Ba, diamond Ge and O₂ molecules.", "The relaxed crystal is itself among the listed phases, one from the Materials Project.", "The gap in r²SCAN is typically 20 to 30% too narrow, by our tests."], "structure": {"cell": {"a": 6.01, "b": 7.61, "c": 11.832, "beta": 118.13}, "sites": [["Ba", "4e", 0.0355, -0.0012, 0.3028], ["Ba", "4e", 0.3192, 0.658, 0.5793], ["Ge", "4e", 0.336, 0.2209, 0.5805], ["O", "4e", 0.1459, 0.1805, 0.1399], ["O", "4e", 0.231, 0.1826, 0.9269], ["O", "4e", 0.299, 0.5074, 0.073], ["O", "4e", 0.3457, 0.7222, 0.3249]], "relaxed_in": "r²SCAN", "before_relaxation": {"source": "a calculated one from the Alexandria database", "space_group": "P2_1/c", "cell": {"a": 6.128, "b": 7.709, "c": 11.962, "beta": 117.92}, "sites": [["Ba", "4e", 0.0315, 0.0026, 0.3024], ["Ba", "4e", 0.3144, 0.6592, 0.5768], ["Ge", "4e", 0.3381, 0.2205, 0.5819], ["O", "4e", 0.1455, 0.1794, 0.1389], ["O", "4e", 0.2458, 0.1801, 0.9299], ["O", "4e", 0.2883, 0.5062, 0.0685], ["O", "4e", 0.344, 0.7334, 0.3183]]}}, "values": {"formation_energy_eV_per_atom": -2.717, "energy_above_hull_meV_per_atom": 0, "cohesive_energy_eV_per_atom": 5.48, "band_gap_eV": 4.88, "gap_is_direct": false, "least_direct_gap_eV": 4.95, "density_g_per_cm3": 5.72, "volume_Å3_per_atom": 17.04, "magnetic_order": "none", "dimensions_of_bonding": 3, "is_polar": false, "nearest_neighbours_Å": {"Ge–O": 1.75, "Ba–O": 2.55}, "neighbours": {"Ba1": "8 O at 2.67 to 3.00 Å [1 more O at 3.55 Å]", "Ba2": "9 O at 2.55 to 3.40 Å and 1 Ge at 3.33 Å [1 more O at 3.58 Å]", "Ge": "4 O at 1.75 to 1.78 Å [GeO₄ tetrahedron, angles 104 to 113°]", "O1": "1 Ge at 1.77 Å and 4 Ba at 2.70 to 2.99 Å", "O2 and O4": "1 Ge at 1.76 to 1.78 Å and 5 Ba at 2.67 to 3.40 Å", "O3": "1 Ge at 1.75 Å and 3 Ba (1 at 2.55, 1 at 2.82 and 1 at 3.00 Å)"}, "shortest_distances_of_other_pairs_Å": {"Ba–Ba": 3.88}, "lowest_mixture_of_other_formulas": [{"formula": "Ba3GeO5", "space_group": "P4/ncc", "share_of_atoms": 0.643, "formation_energy_eV_per_atom": -2.738, "structure_is_from": "the Materials Project"}, {"formula": "BaGeO3", "space_group": "C2/c", "share_of_atoms": 0.357, "formation_energy_eV_per_atom": -2.502, "structure_is_from": "OQMD"}], "energy_above_that_mixture_meV_per_atom": -64}, "measured": ["Measured on Ba2GeO4 (orthorhombic, Pnma): density 5.71 g/cm³."], "notes_on_the_results": {"notes": ["Through its 8 O, Ba1 shares faces with 6 Ba, edges with 2 Ba and 2 Ge, and corners with 4 Ba and 4 Ge. Through its 9 O, Ba2 shares faces with 6 Ba and 1 Ge, edges with 1 Ba and 2 Ge, and corners with 10 Ba and 2 Ge. Through its 4 O, Ge shares a face with 1 Ba, edges with 4 Ba, and corners with 6 Ba.", "Another structure of this formula, one from the Materials Project in space group Pna2_1, lies 1 meV per atom above the crystal, which counts as a tie, and has nearly the same volume.", "No moments survive from a start with parallel spins.", "The band gap is indirect, from the zone-boundary point k = (0.5, 0, 0) to Γ. The least direct gap lies at Γ. Here k is in the reciprocal axes of the conventional cell."]}, "run_times": {"relaxation_and_ground_state": ["The learned potential PET-MAD, first guess at the structure, which DFT may not use (28 atoms): 14 s on 4 vCPUs (AMD EPYC).", "r²SCAN single point, 2 runs (28 atoms): 12 s (24 k-points, spin-polarised) and 15 s (90 k-points) on 16 vCPUs (AMD EPYC).", "r²SCAN relaxation (28 atoms, 24 k-points, 4 steps): 13 s on 16 vCPUs (AMD EPYC).", "r²SCAN single point with band energies, 2 runs (28 atoms, 24 k-points): 8 s (bands at 20 k-points) and 15 s (bands at 74 k-points) on 16 vCPUs (AMD EPYC).", "Together these used 18 vCPU-minutes."]}}